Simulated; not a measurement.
{"compound": "C3H6Cl6Ge3", "formula": "C3H6Cl6Ge3", "g_per_mol": 472.7, "smiles": "[Cl][Ge]1([Cl])[CH2][Ge]([Cl])([Cl])[CH2][Ge]([Cl])([Cl])[CH2]1", "crystal": "This packing is hypothetical. The start is the measured structure of C3H6Cl6Si3 (at 293 K, Hong et al., 2010, doi:10.1021/om901071k; COD 4067686), with its Si replaced by Ge. A real crystal of the compound, if there is one, may pack or join in another way, which would probably make it less volatile. As it's used here, it's in P-1 and is made of molecules, with 2 C3H6Cl6Ge3 in a primitive cell.", "method": "Plane-wave PAW DFT in VASP 6.6.1, at 520 eV, without spin–orbit coupling. rev-vdW-DF2 relaxed the crystal, with its cell and in its starting symmetry unless a mode at Γ proved clearly unstable, and the free molecule. r²SCAN-D4, r²SCAN+rVV10 and, in all but the dearest crystals, PBE0-D4 are single points on those structures. The compound is taken to stay this crystal and to evaporate whole: melting, other crystal forms, the loss of a ligand and decomposition weren't calculated, so a value doesn't show that it can be sublimed. Each molecule is in a cube that keeps it over 9 Å from its images, with a dipole correction. The crystal's k-mesh is 3×2×2 for its energies, in a primitive cell of 6.3×8.2×12.9 Å. PBE0's exact exchange is cut off at 7 Å in both phases. No larger or smaller molecule was tried in the vapour. Every method shares rev-vdW-DF2's harmonic vibrations. The crystal has no thermal expansion or disorder, which overstates the entropy of sublimation and the pressure. The gas is ideal, with one conformer and any mirror image. Above its melting point the real pressure is the liquid's, which is lower. The vibrations come from finite differences, of 0.015 Å in the gas and 0.015 Å in the crystal, in a cell of 108 atoms at one k-point, with Phonopy and no dipole–dipole correction. Imaginary modes count as real, and none as under 8 cm⁻¹.", "known_errors": ["In a check against measurements, rev-vdW-DF2 met our marks for enthalpies and temperatures, but missed our mark for changes between like compounds. They're mostly halides, carbonyls, cyclopentadienyls and β-diketonates, with no amide or alkoxide. Some vibrations, single points and gases' shapes were redone after its first scores.", "On 69 measured crystals the enthalpy's mean error was 13% in rev-vdW-DF2, 13% in r²SCAN-D4, 19% in r²SCAN+rVV10 and 11% in PBE0-D4, with biases of +8%, +3%, +17% and +3%. Part of that is the measurements', as two of one compound differ by 13% on average, in the 39 that have several. In rev-vdW-DF2 the change between 92 like pairs was off by 14 kJ/mol (81% of its mean size), with the right sign in 40 of the 53 changes of 10 kJ/mol or more.", "On 29, the kelvins at which a measured pressure is reached were off by 8%, 12%, 8% and 12%, in that order of methods, and the pressures by a mean 1.0, 1.6, 1.0 and 1.7 powers of ten. For the 16 metal-organics, hypothetical packings included, log10 of the calculated pressure over the measured one averaged +1.2, +1.9, +0.1 and +2.4, and 9 M(acac)3's entropies of sublimation were 12 to 20% too high, which r²SCAN+rVV10's high enthalpies offset.", "Hypothetical packings were off by 24% in 25 enthalpies and 15% in 6 temperatures, in rev-vdW-DF2. The worst temperature, ZrBr4's, was off by -44%.", "A second DFT program, our DFT code, repeated 44 early crystals' static energies on the same structures. It differed by a mean 1.5% in r²SCAN+rVV10, but was always lower in rev-vdW-DF2: by 4 to 7% for compounds with carbon, and by up to 18% for halides.", "In small crystals, 680 eV (six tested) or finer grids (five) moved the static energies by 0.6% at most. Another 3 Å on the least vacuum and the mesh's least repeat (eleven) moved them by up to 0.3%, or 2% in SbI3. A larger cell for the vibrations moved six crystals' entropies by up to 1.6%, and their lowest optical modes by up to 7%, but in 39 whose first cell had forces of over 0.04 eV/Å it moved the entropy by up to 6%, and in 17 of those a low mode by 10 to 58%. ", "For a random 30 early molecules of over 35 atoms, a longer search of the gas's shapes, from another seed, gained at most 0.6 kJ/mol (0.3% of the static energy). "], "spin": {"net_unpaired_electrons": "0", "about": "No other spin of the crystal's own molecule was calculated."}, "sublimation": [{"change": "C3H6Cl6Ge3, crystal → C3H6Cl6Ge3, gas", "static_energy_kJ_per_mol": {"rev-vdW-DF2": 115.7, "r²SCAN-D4": 101.8, "r²SCAN+rVV10": 116.7, "PBE0-D4": 115.9, "range": "14.9 kJ/mol, 13% of their mean size"}, "enthalpy_at_298_K_kJ_per_mol": {"rev-vdW-DF2": 111.1, "r²SCAN-D4": 97.2, "r²SCAN+rVV10": 112.1, "PBE0-D4": 111.2, "range": "14.9 kJ/mol, 14% of their mean size"}, "entropy_at_298_K_and_1_bar_J_per_mol_K": 217, "zero_point_change_kJ_per_mol": -2.4}], "vapour_pressure_over_the_crystal": {"°C": [25, 75, 125, 175], "log10_Pa": {"r²SCAN-D4": [-0.7, 1.8, 3.6, 5.0], "r²SCAN+rVV10": [-0.5, 1.6, 3.2], "PBE0-D4": [-0.4]}, "K_at_which_it_is_133_Pa_(1_Torr)": {"rev-vdW-DF2": 409, "r²SCAN-D4": 357, "r²SCAN+rVV10": 413, "PBE0-D4": 410, "range": "56 K, 14% of their mean size"}}, "parts_of_the_first_static_energy_kJ_per_mol": {"parting_the_rigid_molecules_in_rev-vdW-DF2": 123.1, "their_relaxing_in_the_gas_in_rev-vdW-DF2": -7.4, "the_D4_term_of_r²SCAN-D4": 63.3, "the_D4_term_of_PBE0-D4": 123.7}, "in_rev-vdW-DF2": {"mean_bonds_Å": {"relaxed_crystal": {"Ge–Cl": 2.172, "Ge–C": 1.954}, "gas": {"Ge–Cl": 2.16, "Ge–C": 1.955}}, "crystal": {"density_g_per_cm3": 2.503, "short_contacts_between_molecules_Å": {"Cl···H": 2.81, "Cl···Cl": 3.49, "Ge···Cl": 4.1}, "lowest_optical_modes_at_Γ_cm-1": "34 36 38 44 46 52 53 57 63 66 77 81", "space_group": "P-1", "hall_symbol": "-P 1", "cell_Å_and_degrees": [6.252, 8.224, 12.903, 74.393, 81.133, 81.233], "fractional_sites": "Ge 0.3191 0.1058 0.2187; Ge 0.2222 0.3046 0.4098; Ge 0.1256 0.5066 0.1670; Cl 0.0098 0.0038 0.2488; Cl 0.5526 0.9224 0.1554; Cl 0.3408 0.3184 0.5568; Cl 0.8939 0.2376 0.4647; Cl 0.1489 0.7443 0.0443; Cl 0.7798 0.4718 0.1884; C 0.4021 0.1233 0.3549; C 0.2947 0.3229 0.1098; C 0.2012 0.5257 0.3045; H 0.5727 0.1522 0.3395; H 0.3900 0.0012 0.4154; H 0.4613 0.3578 0.0815; H 0.2210 0.3085 0.0412; H 0.3613 0.5744 0.2883; H 0.0781 0.6160 0.3367"}, "gas": {"C3H6Cl6Ge3": {"search": "The learned potential OrbMol-v2 relaxed 8 shaken starts, with any groups turned, and no other isomer tried. DFT relaxed the shape that it has in the crystal's start, and the potential's lowest. They ended within 0.3 kJ/mol.", "dipole_D": 2.71, "symmetry_within_0.3_Å": {"symmetry_number": 3}, "lowest_modes_cm-1": "36 36 48 77 88 88 102 102 116 117 117 148", "structure_Å": "Ge 1.032 -1.331 -0.886; Ge 0.701 0.816 1.570; Ge -1.380 0.889 -0.963; Cl -0.043 -3.000 -0.051; Cl 2.579 -2.127 -2.179; Cl 1.915 2.175 2.743; Cl -0.447 -0.383 2.942; Cl -2.255 2.322 -2.334; Cl -2.982 -0.294 -0.145; C 1.906 -0.340 0.554; C -0.182 -0.267 -1.988; C -0.514 1.888 0.477; H 2.684 0.296 0.103; H 2.385 -1.052 1.241; H 0.430 0.376 -2.641; H -0.782 -0.940 -2.615; H 0.071 2.701 0.019; H -1.286 2.328 1.124"}}}, "run_times": ["r²SCAN single point on a molecule, to choose its spin, in VASP (18 atoms): 58 s on 16 vCPUs (AMD EPYC).", "rev-vdW-DF2 relaxation of a crystal and its cell in VASP (36 atoms): 503 s on 16 vCPUs (AMD EPYC).", "rev-vdW-DF2 force constants of a crystal by finite differences in VASP, 2 runs (108 atoms): 3,660 to 3,950 s each on 16 vCPUs (AMD EPYC, Intel Xeon).", "phonons and free energies from the force constants, in Phonopy (36 atoms): 2 s on 4 vCPUs (AMD EPYC).", "single points on a crystal, up to r²SCAN+rVV10, in VASP (36 atoms): 357 s on 16 vCPUs (AMD EPYC).", "single points on a crystal, up to PBE0, in VASP (36 atoms): 3,292 s on 16 vCPUs (AMD EPYC).", "rev-vdW-DF2 single point on a molecule in its crystal's shape, in VASP (18 atoms): 98 s on 16 vCPUs (AMD EPYC).", "a search of a molecule's shapes, with the learned potential OrbMol-v2 (18 atoms): 15 s on 8 vCPUs (AMD EPYC).", "rev-vdW-DF2 relaxation of a molecule in VASP, 2 runs (18 atoms): 236 to 259 s each on 16 vCPUs (AMD EPYC).", "rev-vdW-DF2 force constants of a molecule by finite differences in VASP (18 atoms): 1,550 s on 16 vCPUs (AMD EPYC).", "single points on a molecule, up to r²SCAN+rVV10, in VASP (18 atoms): 333 s on 16 vCPUs (AMD EPYC).", "single points on a molecule, up to PBE0, in VASP (18 atoms): 115 s on 16 vCPUs (AMD EPYC)."]}